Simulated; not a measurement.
{"formula": "AgFe2Br6Cl2", "space_group": "P-1", "property": "magnetic ground state among collinear orders", "method": {"name": "r²SCAN+U+rVV10 (U = 2.5 eV on Fe)", "program": "dft", "known_error": "On oxides and halides with a U in our tests, it told rightly whether a magnet has a net moment or is an antiferromagnet in 158 of 184, missed measured ordered moments by 0.3 μB on average, and gave an order to 10 of 11 that really have none. Its competing phases and elements may have used any of our builds. Put on one zero, their energies agreed within 0.13 meV per atom in nine of ten, but about one magnetic run in fifty ended in another state."}, "notes": ["The moments are spins alone, and a site's is that within a sphere whose radius is about 0.4 of its atom's shortest bond.", "A label such as Br3 counts that element's sites, in the structure's order.", "In our tests on five chlorides and bromides, the gap in r²SCAN with a U was up to 1.5 eV too narrow."], "caution": "Some of these results are doubtful; see the notes after them.", "structure": {"cell": {"a": 6.473, "b": 6.572, "c": 9.179, "alpha": 92.19, "beta": 92.48, "gamma": 117.09}, "sites": [["Ag", "1a", 0, 0, 0], ["Fe", "2i", 0.3404, 0.677, 0.7361], ["Br", "2i", 0.0054, 0.3246, 0.1776], ["Br", "2i", 0.3247, 0.9795, 0.1699], ["Br", "2i", 0.3428, 0.3451, 0.8146], ["Cl", "2i", 0.326, 0.6843, 0.5028]], "relaxed_in": "r²SCAN+U+rVV10 (U = 2.5 eV on Fe)", "starting_structure": "a calculated one from the Alexandria database"}, "values": {"magnetic_order": "antiferromagnetic", "kind_of_order_is_decided_in_this_method": false, "net_moment_μB_per_formula_unit": 0.0, "site_moments_μB": {"Ag": [0.26, -0.26], "Fe": [3.77, -3.77], "Br3": [0.13, -0.13], "Cl": [0.18, -0.18]}, "list_of_orders_from_another_structure_or_filling": [{"order": "parallel spins", "energy_meV_per_magnetic_atom": 0}, {"order": "spins opposed in all of the Fe–Fe pairs at 5.77 Å, none at 6.12 Å and none at 6.57 Å", "energy_meV_per_magnetic_atom": 6.9}, {"order": "the ground state's order (spins opposed in 2/3 of the Fe–Fe pairs at 5.77 Å, 2/3 at 6.12 Å and 2/3 at 6.57 Å)", "energy_meV_per_magnetic_atom": 32}, {"order": "spins opposed in 1/3 of the Fe–Fe pairs at 5.77 Å, 2/3 at 6.12 Å and 2/3 at 6.57 Å", "energy_meV_per_magnetic_atom": 33}]}, "ground_state": {"method": "r²SCAN+U+rVV10", "program": "dft", "energy_above_hull_meV_per_atom": 85}, "notes_on_the_results": {"notes": ["The lowest orders lie so close that the rougher and the final runs rank them differently, so the kind of order isn't decided.", "By their coarse meshes of k-points, the list's energies can be several meV off.", "The runs in the list of orders had another structure, spin state or filling of the orbitals than the ground state, so their energies don't measure the coupling of its spins.", "The crystal's relaxation began in space group P-3 with 11 atoms in the primitive cell, and didn't keep that symmetry.", "Spins are opposed in all of the Fe–Fe pairs at 5.64 Å and in all at 5.73 Å. The spins form alternating (2 −1 0) layers, 3.2 Å apart.", "This is the lowest state found from 17 collinear starts. The list's distances and energies, per Fe, are from rougher runs with fewer k-points, on the structure to which parallel spins first relaxed. With the two compared states relaxed and with the full k-points, this state lies 1.1 meV per Fe below parallel spins. The list leaves out further states, from +37 up.", "This order ends lower than in the list, after a relaxation that strains the crystal by up to 6.1% and shifts atoms by up to 0.15 Å.", "Parallel spins gain 37 meV per Fe on leaving the crystal's symmetry, under which the electrons share a degenerate level's orbitals equally. That comes from filling some of those orbitals rather than others, together with the distortion, and mostly from the filling if the atoms hardly move. The comparison of the orders allows for it.", "The electrons with a U may settle in several states, and this is the lowest that a search found in this cell."]}}